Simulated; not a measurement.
{"formula": "Ba2AuIn4Ge3", "space_group": "P-4m2", "property": "Bader charges", "method": {"name": "r²SCAN, with Bader's analysis of the density", "program": "our DFT code", "known_error": "In our tests on over 100 crystals, our DFT code's and VASP's mean charges of an element differed by 0.01 e in the median, and by about 0.3 e at most, in perchlorates, where our DFT code's match a calculation with all the electrons."}, "notes": ["Sites are numbered by element in the order of the structure's list, and are given only where an element's atoms differ by 0.05 e or more.", "A Bader charge is not an oxidation state: in a salt it's usually smaller, and in an alloy it also counts how the atoms share the space.", "Our own script averages the atoms' charges, and gives any maximum of the density on a bond between two like atoms of a non-metal or metalloid to those atoms.", "Electrons between the atoms, as in an electride, count as an atom's unless the density has a maximum there.", "The values leave out spin–orbit coupling."], "values": {"mean_charges_e": {"Ba": 1.3, "Au": -1.09, "In": 0.19, "Ge": -0.75}, "charges_of_unlike_sites_e": {"In1": 0.11, "In2": 0.14, "In3": 0.25, "Ge1": -0.62, "Ge2": -0.82}, "mean_basin_volumes_Å3": {"Ba": 28.4, "Au": 29.3, "In": 24.9, "Ge": 27.9}}, "structure": {"cell": {"a": 4.971, "c": 10.908}, "sites": [["Ba", "2g", 0, 0.5, 0.2375], ["Au", "1a", 0, 0, 0], ["In", "1c", 0.5, 0.5, 0.5], ["In", "1d", 0, 0, 0.5], ["In", "2g", 0, 0.5, 0.881], ["Ge", "1b", 0.5, 0.5, 0], ["Ge", "2g", 0, 0.5, 0.629]], "relaxed_in": "r²SCAN", "starting_structure": "a calculated one from the Alexandria database"}, "ground_state": {"method": "r²SCAN", "program": "our DFT code", "energy_above_hull_meV_per_atom": 73, "magnetic_order": "none"}, "run_times": {"this_property": ["Our DFT code, r²SCAN single point with Bader charges (10 atoms, 300 k-points): 43 s on 4 vCPUs (AMD EPYC)."]}}